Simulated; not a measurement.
{"formula": "Sr7Y6SF30", "space_group": "R-3", "property": "refractive index and optical absorption", "method": {"name": "r²SCAN by independent particles, moved to HSE06's gap, without excitons, local fields, phonons or spin–orbit coupling", "program": "dft", "known_error": "In our tests on 54 crystals with direct gaps over 1.2 eV, it missed the refractive index measured below the gap by 3% on average, while Abbe numbers were about a quarter too high, and absorption near the edge was often only half the measured."}, "notes": ["The onsets rest on HSE06's gap, which is too narrow in such halides, and leave out excitons, which lower a real edge and so take back part of that error. In our tests on five, that gap lay from 1.5 eV under the measured edge of absorption to 0.3 above it.", "Coordinates of k are in the reciprocal axes of the conventional cell.", "The remaining notes are on the crystal's structure and ground state.", "The gap of a halide in r²SCAN is typically 25 to 35% too narrow, by our tests."], "values": {"refractive_index_at_long_wavelengths": 1.61, "electronic_permittivity": 2.58, "refractive_index_at_589_nm": 1.62, "birefringence_at_long_wavelengths": 0.004, "birefringence_at_589_nm": 0.004, "abbe_number": 64, "onset_of_direct_absorption_at_1_per_μm_eV": 6.76, "onset_above_band_gap_eV": 0.0, "onset_of_direct_absorption_at_10_per_μm_eV": 6.76, "direct_absorption_at_589_nm_per_μm": 0, "efficiency_of_an_ideal_solar_cell_0.5_μm_thick_by_direct_absorption_percent": 0.0}, "structure": {"cell": {"a": 14.441, "c": 9.834}, "sites": [["Sr", "3a", 0, 0, 0], ["Sr", "18f", 0.0116, 0.4353, 0.6718], ["Y", "18f", 0.052, 0.8684, 0.3268], ["S", "3b", 0, 0, 0.5], ["F", "18f", 0.0235, 0.4426, 0.9242], ["F", "18f", 0.0286, 0.4263, 0.4212], ["F", "18f", 0.0393, 0.9002, 0.7514], ["F", "18f", 0.051, 0.8655, 0.0875], ["F", "18f", 0.057, 0.2305, 0.5029]], "relaxed_in": "r²SCAN", "starting_structure": "a guess, made by putting other elements into another crystal's structure, and relaxing or resizing it with learned potentials"}, "ground_state": {"method": "r²SCAN", "program": "dft", "energy_above_hull_meV_per_atom": 0, "magnetic_order": "none"}, "notes_on_the_results": {"notes": ["Every transition is moved up by 0.87 eV, which makes the least direct gap 6.76 eV, as in HSE06. That is also its band gap, to within 0.02 eV.", "The transition across r²SCAN's least direct gap, at the zone-boundary point k = (0.5, 0, 0.5), is allowed: its Kane energy 2|p|²/m is 2.11 eV, as a mean over polarisations (1.8 across c and 2.8 along c). That is summed over the 2 transitions within about 0.03 eV of the lowest. Another strong transition lies only 0.05 eV higher, and isn't counted.", "Up to 14 eV, the mean ε₂, smoothed by 0.1 eV, has peaks of 3.0 at 6.8 eV and 3.9 at 12.0 eV.", "The remaining notes are on the crystal's structure and ground state.", "The crystal's relaxation began in space group R3 with 44 atoms in the primitive cell, and ended within 0.03 Å of the higher symmetry of space group R-3."]}, "run_times": {"this_property": ["HSE06 single point with band energies (44 atoms, 3×3×3 k-mesh, bands at 3 k-points): 61 s on 32 vCPUs (AMD EPYC).", "r²SCAN single point with independent-particle optics (44 atoms, 28 k-points, 378 bands, k·p interpolation between the k-points): 69 s on 16 vCPUs (AMD EPYC).", "r²SCAN single point with independent-particle optics (44 atoms, 28 k-points, 1 k-point for the optics, 154 empty bands): 37 s on 16 vCPUs (AMD EPYC).", "Together these used 61 vCPU-minutes."]}}